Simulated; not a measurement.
{"material": "amorphous In₆₀Sn₃₅Ga₅ oxide", "family": "amorphous oxide semiconductors", "design": {"base": "In", "second": "Sn", "second_percent": 35, "third": "Ga", "third_percent": 5, "fourth": null, "fourth_percent": 0}, "nominal_atomic_percent": {"Ga": 1.87, "In": 22.43, "O": 62.62, "Sn": 13.08}, "method": "One cell of this glass, which learned potentials quenched from the melt and DFT then relaxed. One cell's values scatter about the glass's. Springs kept the hot anions from pairing. So fast a quench leaves more disorder than a real glass has, and the composition may really crystallise or unmix. VASP then calculated the cells in r²SCAN+rVV10 at one k-point, without spin. A cell counts as relaxed if no force is over 0.15 eV/Å. A learned potential proposes how the ions follow a strain or a field, and directions in which it slides are pinned. That can leave one cell's modulus a fifth too high. The moduli are Voigt's averages, an upper bound. Neighbours are counted within 1.32 times the cation's usual distance to its three nearest anions, and their means are over the cations. The mean bond length averages each kind of bond's median. The formation energy is from the elements' crystals and molecules, whose runs had their own cutoff and k-meshes, with no correction. The electrons' responses are plain r²SCAN's. ε∞ is from our DFT code, by perturbation theory on a 3×3×3 mesh, with the cells as VASP had relaxed them. The ions' part of κ is VASP's, with Born charges from a finite field at one k-point. The spectrum is VASP's, of independent electrons on a 3×3×3 mesh, with the empty bands raised by HSE06's shift. Tauc's line is fitted where α is 30,000 to 200,000 per cm, and no gap is given where it ends well below the cells' lowest transitions. The index is at 633 nm, from our DFT code's ε∞, with that spectrum's dispersion.", "check_against_measurements": {"summary": "Against measurements on dense films and bulk glasses of oxides and oxynitrides, this method's mean error, and its root-mean-square error in a change, were: density 1% low and 5% (45 cases); Young's modulus 18% low and 21% (29 cases); index 1% high and 3% (34 cases); dielectric constant κ 3% low and 37% (76 cases); Tauc gap 13% low and 23% (31 cases, and 1 with no value). Over amorphous materials of all sorts, they were 1% high and 2% for 50 bond lengths, and 1% high and 13% for 53 coordination numbers. No formation energy or thermal conductivity was compared. Those cases had ε∞ from VASP's finite field at one k-point, so the index and κ with our DFT code's ε∞ haven't been compared with measurements.", "properties": {"density": {"bar": "met", "least_change_taken_as_resolved": "12%"}, "Young's modulus": {"bar": "missed, with an error in a change of 21% (23% among films), against a bar of 11% and 64% for predicting no change", "least_change_taken_as_resolved": "26%"}, "refractive index": {"bar": "missed, with an error in a change of 4.1% among films, against a bar of 3.5% and 19% for predicting no change", "least_change_taken_as_resolved": "7%"}, "dielectric constant κ": {"bar": "missed, with an error in a change of 37% (45% among films), against a bar of 15% and 90% for predicting no change", "least_change_taken_as_resolved": "57%"}, "mean bond length": {"bar": "missed, with an error in a change of 2.7% among films, against a bar of 2% and 22% for predicting no change", "least_change_taken_as_resolved": "4%"}, "mean coordination number": {"bar": "missed, with an error in a change of 13% (15% among films), against a bar of 10% and 69% for predicting no change", "least_change_taken_as_resolved": "17%"}}}, "atoms_in_the_cell": {"Ga": 1, "In": 23, "O": 62, "Sn": 13}, "density_g_per_cm3": 6.847, "youngs_modulus_gpa": 120.15, "mean_coordination": 5.892, "mean_bond_length_angstrom": 2.125, "formation_energy_ev_per_atom": -1.789, "static_dielectric_constant": 17.724, "refractive_index": 2.193, "tauc_gap_ev": 2.093, "bulk_modulus_gpa": 115.109, "shear_modulus_gpa": 45.304, "electronic_dielectric_constant": 4.483, "hse06_gap_between_levels_at_gamma_ev": 1.988, "failures": [], "structure_from_the_learned_potential": {"cubic_cell_side_angstrom": 10.852, "positions_angstrom": {"Ga": [[0.148, 10.103, 9.581]], "In": [[2.981, 10.327, 3.641], [2.901, 3.789, 9.565], [4.942, 6.132, 7.65], [2.091, 9.0, 6.558], [5.698, 2.021, 7.845], [10.702, 4.171, 10.457], [2.877, 1.974, 5.803], [10.839, 3.696, 4.304], [2.313, 7.356, 9.16], [7.776, 4.489, 8.245], [4.692, 9.192, 1.068], [2.087, 5.23, 6.278], [2.22, 7.003, 1.525], [7.919, 8.997, 10.504], [2.962, 0.465, 9.2], [10.518, 7.307, 4.368], [2.946, 3.775, 2.373], [4.481, 7.085, 3.872], [7.9, 4.961, 2.629], [5.638, 10.18, 5.597], [5.177, 3.966, 5.133], [9.901, 7.086, 8.007], [0.733, 1.705, 1.209]], "O": [[5.755, 7.364, 1.899], [4.072, 8.032, 7.928], [4.193, 4.651, 0.245], [7.114, 2.718, 9.446], [1.804, 3.434, 0.519], [6.248, 5.49, 4.108], [3.735, 9.04, 5.244], [9.756, 2.511, 0.489], [4.482, 0.892, 4.663], [2.996, 5.437, 8.301], [9.697, 5.148, 1.347], [7.287, 10.702, 9.341], [3.249, 5.778, 2.747], [0.376, 8.707, 0.051], [9.248, 7.253, 6.055], [6.635, 2.665, 3.999], [8.812, 8.213, 1.416], [3.638, 7.395, 10.841], [0.777, 10.837, 2.565], [6.732, 9.773, 1.28], [1.264, 0.495, 10.447], [3.274, 8.507, 2.592], [0.331, 7.579, 2.322], [0.944, 3.359, 8.889], [4.356, 2.234, 9.677], [4.358, 10.123, 10.105], [4.702, 0.121, 7.562], [4.162, 3.137, 6.979], [6.88, 1.713, 1.061], [6.892, 9.246, 7.151], [1.878, 1.14, 7.572], [1.038, 6.154, 10.642], [6.723, 3.572, 6.599], [4.73, 2.771, 2.003], [3.295, 3.568, 4.459], [1.129, 7.084, 7.334], [9.669, 1.789, 4.256], [9.68, 1.022, 8.876], [6.972, 6.224, 7.121], [9.651, 5.094, 8.812], [6.771, 4.791, 0.921], [10.12, 0.332, 6.479], [1.16, 2.772, 2.932], [8.815, 4.352, 4.422], [9.411, 10.579, 0.321], [9.257, 3.085, 6.975], [8.884, 7.239, 9.868], [0.807, 5.62, 4.649], [6.3, 8.159, 4.588], [9.357, 9.638, 3.514], [6.759, 10.582, 3.808], [0.687, 9.008, 4.992], [9.716, 9.242, 8.462], [5.924, 5.186, 9.261], [1.079, 3.285, 6.103], [8.458, 6.964, 3.526], [4.064, 5.944, 5.726], [1.743, 0.476, 4.956], [7.254, 0.971, 6.509], [6.156, 7.964, 9.934], [1.759, 9.427, 8.604], [4.193, 0.124, 2.07]], "Sn": [[8.491, 10.598, 7.584], [5.484, 6.262, 0.148], [0.084, 2.134, 7.559], [7.412, 8.815, 2.917], [5.663, 3.16, 0.236], [10.423, 9.502, 1.757], [8.345, 1.36, 10.511], [7.499, 6.615, 5.292], [5.449, 9.365, 8.622], [10.113, 6.894, 0.535], [8.114, 2.547, 5.39], [10.673, 0.034, 4.572], [5.708, 1.214, 2.882]]}}, "structure_relaxed_by_dft": {"cubic_cell_side_angstrom": 10.835, "positions_angstrom": {"Ga": [[0.136, 10.099, 9.569]], "In": [[2.959, 10.313, 3.62], [2.903, 3.785, 9.543], [4.936, 6.118, 7.637], [2.08, 9.015, 6.539], [5.682, 2.02, 7.837], [10.691, 4.166, 10.435], [2.874, 1.971, 5.798], [10.822, 3.692, 4.297], [2.304, 7.354, 9.144], [7.772, 4.478, 8.235], [4.69, 9.181, 1.062], [2.078, 5.228, 6.282], [2.22, 6.994, 1.518], [7.917, 8.97, 10.467], [2.955, 0.464, 9.193], [10.504, 7.285, 4.364], [2.937, 3.778, 2.378], [4.467, 7.088, 3.88], [7.877, 4.946, 2.643], [5.625, 10.167, 5.582], [5.164, 3.972, 5.12], [9.886, 7.067, 7.998], [0.74, 1.707, 1.214]], "O": [[5.757, 7.356, 1.898], [4.066, 8.026, 7.905], [4.188, 4.65, 0.241], [7.11, 2.714, 9.438], [1.805, 3.438, 0.521], [6.236, 5.493, 4.106], [3.728, 9.024, 5.225], [9.748, 2.503, 0.481], [4.477, 0.905, 4.654], [2.99, 5.443, 8.297], [9.676, 5.12, 1.361], [7.27, 10.698, 9.321], [3.257, 5.777, 2.744], [0.386, 8.686, 0.047], [9.234, 7.265, 6.051], [6.635, 2.679, 3.975], [8.8, 8.198, 1.406], [3.637, 7.387, 10.82], [0.793, 10.807, 2.561], [6.734, 9.764, 1.259], [1.271, 0.496, 10.448], [3.261, 8.496, 2.582], [0.333, 7.559, 2.323], [0.952, 3.336, 8.88], [4.356, 2.221, 9.674], [4.355, 10.109, 10.088], [4.685, 0.122, 7.538], [4.136, 3.152, 6.999], [6.881, 1.716, 1.071], [6.887, 9.226, 7.134], [1.872, 1.125, 7.56], [1.035, 6.139, 10.621], [6.701, 3.566, 6.591], [4.721, 2.775, 2.001], [3.284, 3.561, 4.458], [1.121, 7.082, 7.31], [9.65, 1.785, 4.247], [9.674, 1.008, 8.863], [6.973, 6.212, 7.117], [9.657, 5.066, 8.775], [6.766, 4.787, 0.925], [10.089, 0.307, 6.459], [1.165, 2.753, 2.941], [8.801, 4.357, 4.439], [9.41, 10.56, 0.317], [9.229, 3.057, 6.976], [8.865, 7.193, 9.859], [0.81, 5.607, 4.647], [6.294, 8.158, 4.585], [9.335, 9.636, 3.495], [6.752, 10.57, 3.793], [0.681, 8.99, 4.973], [9.672, 9.213, 8.467], [5.923, 5.177, 9.248], [1.069, 3.279, 6.096], [8.447, 6.958, 3.517], [4.052, 5.94, 5.716], [1.737, 0.464, 4.964], [7.235, 0.966, 6.493], [6.148, 7.947, 9.909], [1.748, 9.42, 8.588], [4.19, 0.127, 2.063]], "Sn": [[8.472, 10.578, 7.569], [5.476, 6.256, 0.149], [0.087, 2.13, 7.548], [7.404, 8.802, 2.898], [5.66, 3.159, 0.236], [10.414, 9.479, 1.75], [8.331, 1.352, 10.503], [7.489, 6.618, 5.288], [5.437, 9.351, 8.601], [10.093, 6.868, 0.549], [8.095, 2.543, 5.38], [10.652, 0.029, 4.557], [5.701, 1.219, 2.875]]}}, "run_times": ["r²SCAN response to a field in our DFT code, 4 runs (99 atoms): 28 to 35 s each on one H100."]}